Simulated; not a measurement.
{"material": "amorphous Si₆₅P₁₅Ca₁₀Y₁₀ oxide", "nominal_atomic_percent": {"Ca": 3.42, "O": 65.81, "P": 5.13, "Si": 22.22, "Y": 3.42}, "how_its_cells_were_made": "The learned potential PET-MAD-S 1.6 cooled 6 melts of about 100 atoms (starting temperature 3900 to 4300 K) at 85 to 95 K/ps, with its pressure corrected to DFT's, to 45% of their starting temperature, and then to 300 K in a few ps. VASP, in r²SCAN+rVV10 without spin, then relaxed each glass's atoms and volume at 0 K. Springs kept the hot anions from pairing. So fast a quench leaves more disorder than a real glass has, and the composition may really crystallise or unmix.", "cell": "Number 3 of 6. One cell's values scatter about the glass's.", "atoms_in_the_cell": {"Ca": 3, "O": 68, "P": 6, "Si": 22, "Y": 4}, "structure": {"method": "A learned potential's quench, last relaxed in r²SCAN+rVV10 by our DFT code.", "cubic_cell_side_angstrom": 11.416, "positions_angstrom": {"Ca": [[8.0, 10.31, 5.79], [0.69, 3.14, 6.39], [1.25, 0.29, 10.07]], "O": [[7.14, 4.87, 7.03], [5.66, 6.36, 11.38], [5.82, 2.84, 8.0], [3.06, 7.33, 7.3], [4.93, 11.32, 0.15], [8.23, 5.46, 11.4], [5.7, 9.46, 9.82], [6.59, 4.71, 9.6], [1.37, 10.72, 1.94], [0.45, 10.03, 5.78], [11.05, 5.18, 7.49], [2.6, 1.13, 0.43], [0.97, 5.45, 1.79], [1.29, 0.89, 6.44], [9.75, 10.42, 11.06], [3.18, 10.2, 9.97], [2.09, 4.93, 8.08], [2.87, 9.59, 3.67], [2.51, 6.48, 3.66], [9.41, 5.43, 5.71], [9.54, 9.05, 4.86], [4.19, 1.63, 9.77], [3.61, 4.13, 3.38], [8.85, 0.96, 0.63], [7.67, 3.07, 0.84], [10.05, 10.85, 2.14], [9.12, 4.91, 2.94], [0.54, 9.33, 10.6], [5.18, 10.32, 2.61], [10.43, 2.74, 4.81], [5.46, 9.97, 7.13], [3.34, 5.09, 5.81], [9.17, 7.28, 7.51], [4.84, 2.54, 0.73], [9.76, 8.48, 9.68], [8.82, 2.11, 3.07], [10.33, 3.57, 0.5], [6.74, 0.79, 2.2], [2.77, 10.23, 6.67], [7.21, 5.66, 4.51], [7.4, 10.26, 3.7], [4.45, 8.7, 0.5], [0.56, 7.09, 8.89], [1.19, 4.31, 4.55], [10.21, 8.23, 0.74], [11.27, 7.38, 5.89], [7.33, 9.87, 1.31], [0.29, 8.78, 3.56], [8.76, 0.88, 5.32], [6.38, 0.36, 8.72], [3.36, 7.13, 10.11], [11.32, 0.79, 0.37], [3.5, 6.25, 1.21], [7.76, 9.43, 8.16], [0.23, 4.72, 10.02], [4.26, 0.89, 7.29], [3.26, 0.71, 2.92], [7.93, 7.12, 2.66], [0.86, 10.45, 8.17], [4.69, 5.28, 7.96], [7.99, 3.22, 5.18], [1.01, 2.06, 2.45], [1.82, 8.09, 1.68], [4.6, 11.11, 4.97], [7.44, 7.22, 9.57], [0.15, 2.18, 9.45], [6.68, 4.98, 2.28], [9.19, 3.48, 9.87]], "P": [[10.1, 0.06, 0.78], [7.8, 5.66, 3.02], [10.53, 9.02, 10.92], [6.68, 10.63, 2.41], [9.04, 2.18, 4.65], [1.3, 10.86, 6.78]], "Si": [[2.66, 4.98, 4.35], [5.17, 1.46, 8.5], [6.98, 5.98, 10.51], [6.02, 4.43, 8.12], [1.92, 0.88, 1.95], [4.25, 10.9, 6.52], [11.1, 8.77, 5.07], [8.78, 3.92, 11.4], [1.58, 9.32, 2.69], [6.31, 10.16, 8.53], [7.94, 4.79, 5.65], [10.83, 3.33, 10.23], [0.71, 5.54, 8.72], [3.3, 5.77, 7.28], [7.97, 1.75, 1.72], [10.27, 6.37, 6.7], [4.2, 7.17, 0.01], [4.18, 1.34, 11.39], [8.53, 8.07, 8.75], [3.93, 10.81, 3.53], [4.49, 9.93, 10.84], [2.08, 6.54, 2.09]], "Y": [[9.09, 8.91, 2.58], [2.16, 8.47, 8.91], [11.29, 3.87, 2.76], [4.76, 4.39, 1.69]]}}, "density": {"method": "The volume that VASP's r²SCAN+rVV10 gave after the learned potential's quench.", "known_error": "It was 4% from the measured density (root mean square) in 45 oxide glasses and dense films.", "g_per_cm3": 2.64}, "thermal_conductivity": {"method": "Calculated by the harmonic theory of Allen and Feldman, in r²SCAN+rVV10 without spin, by our plane-wave PAW DFT code. That relaxed the cell's atoms again at its volume, to 0.003 eV/Å, and found its force constants by perturbation theory, at 500 eV and Γ. They were interpolated to 4×4×4 wavevectors, with the long-ranged forces of the Born charges. A mode's diffusivity sums its couplings to the others by the heat flux, and we gave that sum's delta function a Gaussian's standard deviation of 1.4 meV, which is four spacings of the lower half of the modes. The modes have Bose–Einstein statistics, and the structure is frozen at every temperature. Anharmonicity, the long free paths of sound waves, any electrons' heat and a film's interfaces are left out.", "known_error": "It usually reads low, and it failed its check on films. For about 55 bulk oxide glasses at room temperature, it gave a median 0.8 of the measured value, and 0.65 to 1.1 for eight in ten. About a quarter of those were measured as diffusivities, which we multiplied by our own heat capacities. For 19 oxide and nitride films the median was 0.8 too, but that range was 0.5 to 1.6, and it predicted the changes between one laboratory's films no better than assuming none. In–Zn and In–Ga–Zn oxides read 0.45 to 0.75, and no oxide of Hf or Zr could be checked. Other temperatures are nearly unchecked, and the cold values can be much lower still, as Si₃N₄'s was at 100 K.", "at_300_k_w_per_m_k": 0.762, "along_x_y_and_z_at_300_k_w_per_m_k": [0.759, 0.727, 0.801], "by_temperature_w_per_m_k": {"100 K": 0.421, "150 K": 0.557, "200 K": 0.648, "250 K": 0.713, "300 K": 0.762, "400 K": 0.831, "500 K": 0.876, "600 K": 0.905}}, "dielectric_response": {"method": "Perturbation theory in r²SCAN+rVV10 by our DFT code, on a shifted 2×2×2 mesh, with the ions' part from the harmonic modes at Γ. One soft mode can dominate that part in a cell.", "known_error": "These weren't themselves checked against measurements. In 356 oxide cells both constants were a median 2% above those of a method in VASP, whose static constant erred by about 25% against measured oxides. That one was 1.6 to 1.8 times too high for five of nine films with much La or Zr, and only 0.4 to 0.6 of the four highest measured constants, those of Nb₂O₅, SrTa₂O₆, LaLuO₃ and a bismuth borate.", "electronic_dielectric_constant": 2.39, "static_dielectric_constant": 5.48, "mean_born_charges_e": {"Ca": 2.43, "O": -1.68, "P": 3.53, "Si": 3.25, "Y": 3.56}}, "run_times": ["r²SCAN+rVV10 relaxation, perturbation theory with a field and Allen–Feldman sums in our DFT code (103 atoms): 607 s on 16 vCPUs (AMD EPYC)."]}